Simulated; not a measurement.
{"formula": "Sr5Ga6O14", "space_group": "P2_1/c", "property": "point defect", "of": {"defect": "La on Sr's site", "site": ["Sr", "4e", 0.4083, 0.7477, 0.0026]}, "method": {"name": "r²SCAN supercell at one k-point, searched from several starting structures in PBEsol, corrected for its size, and set against HSE06's band edges", "program": "VASP 6.6.1, with our DFT code for the band edges and the permittivity, and pydefect 0.10.1 for the correction", "known_error": "Twenty donors' levels were 0.15 eV from measured ones on average, but the seven deeper than 0.1 eV were 0.4 off and the worst 1.4; formation energies were 0.5 eV off for Schottky and Frenkel pairs, nearly all in halides, and a like calculation of neutral oxygen vacancies was 0.8 eV off."}, "notes": ["The remaining notes are on the crystal's structure and ground state.", "The measured crystal that matches it was made under high pressure, and may be only metastable at normal pressure.", "The gap in r²SCAN is typically 20 to 30% too narrow, by our tests."], "caution": "Some of these results are doubtful; see the notes after them.", "structure": {"cell": {"a": 8.156, "b": 8.191, "c": 10.894, "beta": 92.33}, "sites": [["Sr", "2a", 0, 0, 0], ["Sr", "4e", 0.1593, 0.09, 0.469], ["Sr", "4e", 0.4083, 0.7477, 0.0026], ["Ga", "4e", 0.1043, 0.7287, 0.7394], ["Ga", "4e", 0.2688, 0.0862, 0.753], ["Ga", "4e", 0.3867, 0.0598, 0.2122], ["O", "4e", 0.1015, 0.1816, 0.8377], ["O", "4e", 0.1058, 0.7208, 0.9056], ["O", "4e", 0.1633, 0.5774, 0.1618], ["O", "4e", 0.228, 0.5819, 0.6515], ["O", "4e", 0.3369, 0.2381, 0.6387], ["O", "4e", 0.4133, 0.0586, 0.3771], ["O", "4e", 0.4243, 0.0104, 0.8654]], "relaxed_in": "r²SCAN", "starting_structure": "a measured one from the Crystallography Open Database"}, "values": {"host_band_gap_eV": 4.76, "stable_charges": [1, 0, -1], "transition_levels": [{"charges": "+1/0", "above_valence_band_eV": 4.72, "below_conduction_band_eV": 0.04, "kind": "shallow donor"}, {"charges": "0/-1", "above_valence_band_eV": 4.75, "below_conduction_band_eV": 0.01}], "formation_energy_with_fermi_level_at_valence_band_top_eV": {"+1": -3.24, "0": 1.48, "-1": 6.23}, "formation_energy_with_fermi_level_in_mid_gap_eV": -0.86, "growth_for_these_energies": {"favours_the_defect": "most", "chemical_potentials_from_elements_at_0_K_eV": {"La": -3.6, "Sr": -2.2}, "in_equilibrium_with": ["solid Sr₃Ga₄O₉ from the Materials Project", "solid SrGa₄ from the Materials Project", "solid SrLaGaO₄ from the Materials Project"]}}, "ground_state": {"method": "r²SCAN", "program": "our DFT code", "energy_above_hull_meV_per_atom": 4, "magnetic_order": "none"}, "notes_on_the_results": {"notes": ["Charges from +1 to −1 were calculated, in a supercell of 100 atoms whose images lie 11.6 Å apart. There, at one mean-value k-point, away from Γ, VASP relaxed eleven defect structures with PBEsol, and then, with r²SCAN, the best at each charge that the defect held. A relaxation stops, often at its first step in the second functional, once it is predicted to gain under 4 meV more in the first or 8 meV in the second, and that gain is counted. One that runs out of steps may have up to 50 meV left. The size correction (after Kumagai and Oba) uses a static permittivity of 8.2 to 12.2 by axis. Of three sites it is on the one that is lowest at a charge of +1, by 0.24 and 0.38 eV in PBEsol. Its other charges were started only there, and on another site its levels may differ.", "Aligned by the mean electrostatic potential, HSE06's valence-band top lies 0.77 eV below r²SCAN's, and its conduction-band bottom 0.31 eV above r²SCAN's, whose gap is 3.68 eV with the supercell's settings. Unless it is said below, a deep level stays put while those edges move, so its depth changes by that edge's shift.", "The level (+1/0) is shallow: no deeper state of its electron was found by a search that began in PBEsol, and a hydrogen-like model with a calculated band mass of 0.37 free-electron masses binds it by roughly 0.045 eV.", "At a charge of +1, it has 7 O at 2.35 to 2.75 Å, where Sr had 7 O at 2.46 to 2.86 Å. At a charge of −1, it has 7 O at 2.43 to 2.82 Å, where Sr had 7 O at 2.46 to 2.86 Å, and one O atom has moved 1.3 Å off its site.", "These energies put the crystal 4 meV per atom above its competing phases of other formulas, which is within the functional's error, so it is taken as level with them, which narrows the chemical potentials' range or fixes them.", "Where La has a partly filled d or f shell, its levels are less sure, since r²SCAN misplaces such a shell. At a charge of −1 the extra electrons spread widely from each of the search's usual starting structures that settled in PBEsol, whose conduction band lies too low. So four distorted starting structures were relaxed again at a k-point where that band lies 0.61 eV higher. The lowest structure that kept those electrons localised was relaxed in r²SCAN at the usual k-point, and kept them there too.", "O₂ is taken as no richer than at 1000 K and 1 bar, and all else is at 0 K. With the Fermi level less than 3.24 eV above the valence-band top its energy is below zero, so it would form until it had pushed the Fermi level back.", "The level (0/−1) lies so near the conduction-band bottom that the charge −1 may not be stable. Only the nearest neighbours are listed, so longer bonds may be left out. HSE06 often makes so wide a gap too narrow, by a few tenths of an eV or, in the widest, by over 2 eV, so levels may lie further from one edge or both than is given, and one just inside the true gap may be missed. The edges' error also passes into the formation energies of charged states, and of those with a shallow or localised carrier."]}, "run_times": {"this_property": ["Our DFT code, r²SCAN single point (50 atoms, 18 k-points): 12 s on 16 vCPUs (AMD EPYC).", "Our DFT code, HSE06 single point with band energies (50 atoms, 8 k-points, bands at 1 k-point): 2.8 min on 32 vCPUs (AMD EPYC).", "Our DFT code, r²SCAN single point with band energies (50 atoms, 36 k-points, bands at 4 k-points): 19 s on 16 vCPUs (AMD EPYC).", "Our DFT code, r²SCAN DFPT Γ-point phonons, permittivity and Born charges with their ground state (50 atoms, 18 k-points, further k-points of its own for the field's response): 5.1 min on 16 vCPUs (AMD EPYC).", "pydefect, finite-size charge corrections, 15 runs: 2 to 4 s each on 4 vCPUs, summing to 36 s.", "Its runs, timed or not, include those on the perfect crystal, and any on an element, but not those behind its hull of competing phases."]}}